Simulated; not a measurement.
{"formula": "Li3AgNp2Se6", "space_group": "C2/m", "property": "relaxed structure and formation energy", "method": {"name": "r²SCAN", "program": "dft", "known_error": "On compounds of Pa to Cm in our tests, with or without rVV10, it missed over 50 measured formation enthalpies by 0.07 to 0.08 eV per atom and 147 volumes by 2.2% on average."}, "notes": ["A learned potential took the relaxation's first steps, and DFT finished it. No distortion of lower symmetry was looked for, except any that an order of spins or orbitals brings, so the crystal may be unstable against one.", "In our tests the cohesive energies of 22 transition metals missed by 0.4 eV per atom on average, and a compound carries its elements' errors in proportion.", "In our tests the cohesive energies of Th to Cm missed by up to 1 eV per atom.", "A label such as Li1 counts that element's sites, in the structure's order.", "The formation energy is relative to bcc Li, fcc Ag, α-Np and trigonal Se.", "A partly filled 5f shell has several states in r²SCAN, and a calculation can end in one that is up to 0.1 eV per atom above the lowest, with another gap and another ranking of the magnetic orders.", "The moments on neptunium are the spins alone, without the orbital moment, which opposes the spin and is usually as large or larger. The real moments on neptunium, and their order, may be quite different, or they may vanish.", "Neptunium has no stable isotope, so this crystal is radioactive.", "r²SCAN can choose the wrong magnetic order, or give one to a crystal that really has none."], "caution": "Some of these results are doubtful; see the notes after them.", "values": {"formation_energy_eV_per_atom": -1.391, "cohesive_energy_eV_per_atom": 4.02, "band_gap_eV": 0.69, "gap_is_direct": false, "least_direct_gap_eV": 0.74, "density_g_per_cm3": 6.47, "volume_Å3_per_atom": 23.04, "magnetic_order": "antiferromagnetic", "kind_of_order_is_decided_in_this_method": false, "net_moment_μB_per_formula_unit": 0.0, "dimensions_of_bonding": 3, "is_polar": false, "nearest_neighbours_Å": {"Li–Se": 2.74, "Np–Se": 2.82, "Ag–Se": 2.92}, "neighbours": {"Li1": "6 Se (2 at 2.74 and 4 at 2.87 Å) [LiSe₆ octahedron, angles 86 to 94°]", "Li2": "6 Se (2 at 2.78, 2 at 2.83 and 2 at 2.88 Å) [LiSe₆ octahedron, angles 88 to 95°]", "Ag": "6 Se (4 at 2.92 and 2 at 2.96 Å) [AgSe₆ octahedron]", "Np": "6 Se (4 at 2.82 and 2 at 2.83 Å) [NpSe₆ octahedron]", "Se1": "3 Li (1 at 2.74 and 2 at 2.83 Å), 2 Np at 2.83 Å and 1 Ag at 2.96 Å", "Se2": "3 Li (1 at 2.78, 1 at 2.87 and 1 at 2.88 Å), 2 Np at 2.82 Å and 1 Ag at 2.92 Å"}, "shortest_distances_of_other_pairs_Å": {"Li–Li": 3.98, "Li–Ag": 3.99, "Li–Np": 4.0}}, "structure": {"cell": {"a": 7.02, "b": 12.125, "c": 6.91, "beta": 109.96}, "sites": [["Li", "2a", 0, 0, 0], ["Li", "4g", 0, 0.3357, 0], ["Ag", "2d", 0, 0.5, 0.5], ["Np", "4h", 0, 0.1667, 0.5], ["Se", "4i", 0.2389, 0, 0.7581], ["Se", "8j", 0.2426, 0.1727, 0.2475]], "relaxed_in": "r²SCAN", "before_relaxation": {"source": "a calculated one from the Alexandria database", "space_group": "C2/m", "cell": {"a": 6.977, "b": 12.047, "c": 6.887, "beta": 109.88}, "sites": [["Li", "2a", 0, 0, 0], ["Li", "4g", 0, 0.3375, 0], ["Ag", "2d", 0, 0.5, 0.5], ["Np", "4h", 0, 0.1669, 0.5], ["Se", "4i", 0.2403, 0, 0.7572], ["Se", "8j", 0.2428, 0.1721, 0.2465]]}}, "notes_on_the_results": {"notes": ["Through its 6 Se, each Li shares edges with 6 Li, 2 Ag and 4 Np, and corners with 2 Ag and 4 Np. Through its 6 Se, Ag shares edges with 6 Li and 6 Np, and corners with 6 Li. Through its 6 Se, Np shares edges with 6 Li, 3 Ag and 3 Np, and corners with 6 Li.", "No energy above the hull was calculated in this method.", "The magnetic order is undecided, since the lowest states are too close to rank with confidence.", "The gap depends on the order: in r²SCAN and on the same k-points, another state, with a net moment of 6.0 μB per formula unit, has a gap that is 0.09 eV narrower.", "Its gap is called direct or indirect in the zone of the magnetic cell, which is twice as large as the crystal's primitive cell and folds its bands. r²SCAN puts the filled 5f levels of neptunium too high and the empty ones too low, so the real gap may be much wider than r²SCAN's.", "The f electrons can settle in several states here, and a plain start needn't reach the lowest. So after a first relaxation and search of the magnetic orders, the DFT code searched for it, on coarse settings and with no symmetry imposed. The r²SCAN structure and order were then found again, starting from that search's orbitals. A lower state may still exist, as in a larger cell. Each search of the orbitals was also tried with a negligible U, of 10⁻⁶ eV, which can change where it ends. The crystal isn't compared with competing phases, since their orbitals weren't searched in that way. The ground state wasn't run with spin–orbit coupling, since such a run can't be started from chosen orbitals here."]}, "run_times": {"relaxation_and_ground_state": ["The learned potential PET-OMat, first guess at the structure, which DFT may not use (12 atoms): 8 s on 4 vCPUs (AMD EPYC).", "r²SCAN single point, 26 runs (spin-polarised): from 65 s (12 atoms, 100 k-points, light settings) to 17 min (48 atoms, 20 k-points, light settings) on 4 vCPUs (Intel Xeon), summing to 1.7 h.", "r²SCAN single point, 18 runs (spin-polarised): from 43 s (12 atoms, 192 k-points, light settings) to 12 min (24 atoms, 96 k-points, light settings) on 16 vCPUs (Intel Xeon), summing to 59 min.", "r²SCAN single point (24 atoms, 96 k-points, spin-polarised, light settings): 3.3 min on 32 vCPUs (Intel Xeon).", "r²SCAN relaxation (12 atoms, 160 k-points, spin-polarised, 7 steps): 5.1 min on 16 vCPUs (Intel Xeon).", "r²SCAN relaxation (12 atoms, 80 k-points, spin-polarised, 6 steps): 6.1 min on 4 vCPUs (Intel Xeon).", "r²SCAN search for the lowest filling of the orbitals, 6 runs (spin-polarised, light settings): from 30 s (12 atoms, 12 k-points) to 3.6 min (24 atoms, 9 k-points) on 4 vCPUs (Intel Xeon), summing to 8.4 min.", "r²SCAN single point with band energies (24 atoms, 81 k-points, bands at 95 k-points, spin-polarised): 3.0 min on 16 vCPUs (Intel Xeon).", "r²SCAN single point with band energies (24 atoms, 81 k-points, bands at 48 k-points, spin-polarised): 11 min on 4 vCPUs (Intel Xeon).", "Together these used 28 vCPU-hours."]}}